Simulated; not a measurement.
{"formula": "C14H14N4O2", "space_group": "P2_1/c", "property": "Bader charges", "method": {"name": "r²SCAN+rVV10, with Bader's analysis of the density", "program": "our DFT code", "known_error": "In our tests on over 100 crystals, our DFT code's and VASP's mean charges of an element differed by 0.01 e in the median, and by about 0.3 e at most, in perchlorates, where our DFT code's match a calculation with all the electrons."}, "notes": ["Sites are numbered by element in the order of the structure's list, and are given only where an element's atoms differ by 0.05 e or more.", "A Bader charge is not an oxidation state: in a salt it's usually smaller, and in an alloy it also counts how the atoms share the space.", "Our own script averages the atoms' charges, and gives any maximum of the density on a bond between two like atoms of a non-metal or metalloid to those atoms.", "The remaining notes are on the crystal's structure and ground state.", "In a crystal of molecules, the gap in r²SCAN+rVV10 was typically 35 to 45% narrower than by G₀W₀ in our tests."], "structure": {"cell": {"a": 4.062, "b": 14.811, "c": 10.221, "beta": 101.18}, "sites": [["C", "4e", 0.0419, 0.1609, 0.4723], ["C", "4e", 0.0787, 0.0247, 0.948], ["C", "4e", 0.1708, 0.229, 0.1315], ["C", "4e", 0.2416, 0.0984, 0.552], ["C", "4e", 0.3656, 0.5554, 0.7414], ["C", "4e", 0.3767, 0.2131, 0.7178], ["C", "4e", 0.4157, 0.1246, 0.6769], ["H", "4e", 0.0952, 0.6412, 0.1255], ["H", "4e", 0.1657, 0.5244, 0.3824], ["H", "4e", 0.1438, 0.6519, 0.603], ["H", "4e", 0.1405, 0.1596, 0.1615], ["H", "4e", 0.2663, 0.0305, 0.5169], ["H", "4e", 0.293, 0.0642, 0.9979], ["H", "4e", 0.5012, 0.7379, 0.6851], ["O", "4e", 0.3791, 0.0247, 0.2755], ["N", "4e", 0.0067, 0.2462, 0.5101], ["N", "4e", 0.1556, 0.5855, 0.6322]], "relaxed_in": "r²SCAN+rVV10", "starting_structure": "a measured one from the Crystallography Open Database"}, "values": {"mean_charges_e": {"C": 0.42, "H": 0.14, "O": -1.24, "N": -1.32}, "charges_of_unlike_sites_e": {"C1": 0.55, "C2": 0.38, "C3": 0.53, "C4": -0.01, "C5": 1.54, "C6": -0.04, "C7": -0.04, "H1": 0.09, "H2": 0.05, "H3": 0.49, "H4": 0.1, "H5": 0.11, "H6": 0.04, "H7": 0.08}, "mean_basin_volumes_Å3": {"C": 9.3, "H": 5.5, "O": 18.1, "N": 14.4}}, "ground_state": {"method": "r²SCAN+rVV10", "program": "our DFT code", "energy_above_hull_meV_per_atom": 187, "magnetic_order": "none"}, "notes_on_the_results": {"notes": ["The remaining notes are on the crystal's structure and ground state.", "Its volume ends 7% smaller than in the measured structure from which it began. The calculation leaves out thermal and zero-point expansion."]}, "run_times": {"this_property": ["Our DFT code, r²SCAN+rVV10 single point with Bader charges (68 atoms, 72 k-points): 48 s on 16 vCPUs (Intel Xeon)."]}}